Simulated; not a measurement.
{"formula": "Cu2B2Se3S", "space_group": "C2", "property": "lattice thermal conductivity", "of": {"temperature_K": 300}, "method": {"name": "the phonons' Boltzmann equation with three-phonon, four-phonon and isotope scattering, and wave-like tunnelling between branches, on forces from r²SCAN", "program": "The DFT code, phono3py 4.13 and FourPhonon 1.3, with our own scripts for the force constants", "known_error": "In our test of r²SCAN near 300 K on 44 crystals that are bonded in three dimensions, it lay typically 13% above single crystals' measured values and 50% above polycrystals', and one in ten was off by a factor of 2."}, "notes": ["Se and S are ordered here on sites with like surroundings, over which a real sample may mix them at random. The conductivity is the ordered model's. Scattering by disorder is left out, so the disordered alloy's may be several times lower, above all where it mixes unlike masses.", "The conductivity is a mean over directions, for the perfect lattice as it is at 0 K, whether or not that survives to this temperature.", "The force constants were fitted to the forces in 178 randomly displaced supercells, with Born charges found by perturbation theory with r²SCAN.", "The strongest bonds set the cubic forces' share, which says little of a loosely held atom.", "The carriers' medians are weighted by the heat that each mode carries, and that of the free path needn't be the product of the other two. These medians follow whichever modes still carry the heat, so more scattering can raise them.", "Branches are counted from the lowest at each wavevector.", "The phonons' mesh has 1,430 wavevectors, and a listed mode's share of the heat is that of all its equivalent wavevectors together. The modes nearest Γ also stand for the longer waves that the mesh misses, so their shares, and those of the lowest frequencies, depend on the mesh.", "Tunnelling between branches is in the conductivity, and is left out of the shares of the heat and of the medians.", "The grains' walls are taken to scatter every phonon. The values by axis within one grain have the bulk crystal's tunnelling.", "An element's sites are numbered in the order in which the structure lists them.", "Wavevectors q are in the reciprocal axes of the conventional cell.", "The remaining notes are on the crystal's structure and ground state.", "r²SCAN puts Cu's and Ag's filled d levels too high, so such a compound's gap is typically 0.6 to 1.1 eV too narrow, and can close."], "structure": {"cell": {"a": 10.737, "b": 5.263, "c": 5.166, "beta": 117.81}, "sites": [["Cu", "4c", 0.1166, 0, 0.8531], ["B", "4c", 0.1214, 0.4779, 0.3818], ["Se", "2a", 0, 0.6847, 0], ["Se", "4c", 0.2494, 0.233, 0.2929], ["S", "2b", 0, 0.29, 0.5]], "relaxed_in": "r²SCAN", "starting_structure": "a calculated one from the Open Quantum Materials Database"}, "values": {"conductivity_W_per_m_K": 7.0, "conductivity_by_axis_W_per_m_K": {"a": 7.5, "b": 6.8, "c": 6.8}, "isotopically_pure_conductivity_W_per_m_K": 7.2, "conductivity_in_100_nm_grains_W_per_m_K": 3.3, "conductivity_by_axis_within_one_100_nm_grain_W_per_m_K": {"a": 3.2, "b": 3.4, "c": 3.2}, "frequency_below_which_heat_is_carried_in_100_nm_grains_cm-1": {"50%": 61, "90%": 156}, "percent_of_heat_by_the_lowest_three_branches_in_100_nm_grains": 81, "lattice_thermal_diffusivity_mm2_per_s": 3.3, "isochoric_heat_capacity_MJ_per_m3_K": 2.15, "heat_carriers": {"median_free_path_nm": 130, "median_speed_km_per_s": 3.0, "median_lifetime_ps": 37, "percent_of_heat_capacity_that_carries_half_the_heat": 0.36}, "frequency_below_which_heat_is_carried_cm-1": {"50%": 44, "90%": 86}, "percent_of_heat_by_frequency_cm-1": {"0 to 20": 5, "20 to 40": 41, "40 to 60": 26, "60 to 80": 17, "80 to 100": 3, "100 to 120": 2, "120 to 140": 0, "140 to 160": 1, "over 160": 4}, "percent_of_heat_by_branch": {"1": 37, "2": 29, "3": 26, "4": 1, "5": 2, "6": 1, "7 to 24": 6}, "modes_that_carry_the_most_heat": [{"branch": 3, "at": "q = (1/5, 0, 0)", "equivalent_wavevectors": 2, "frequency_cm-1": 37, "speed_km_per_s": 5.0, "lifetime_ps": 160, "percent_of_heat": 5.0}, {"branch": 3, "at": "q = (0, 0, 1/13)", "equivalent_wavevectors": 2, "frequency_cm-1": 32, "speed_km_per_s": 5.5, "lifetime_ps": 97, "percent_of_heat": 3.2}, {"branch": 3, "at": "q = (0, 1/11, 0)", "equivalent_wavevectors": 2, "frequency_cm-1": 31, "speed_km_per_s": 5.4, "lifetime_ps": 86, "percent_of_heat": 2.9}, {"branch": 1, "at": "q = (0, 0, 1/13)", "equivalent_wavevectors": 2, "frequency_cm-1": 16, "speed_km_per_s": 3.3, "lifetime_ps": 240, "percent_of_heat": 2.8}, {"branch": 3, "at": "q = (1/5, 0, −1/13)", "equivalent_wavevectors": 2, "frequency_cm-1": 38, "speed_km_per_s": 5.5, "lifetime_ps": 61, "percent_of_heat": 2.4}, {"branch": 3, "at": "q = (1/5, 1/11, 0)", "equivalent_wavevectors": 4, "frequency_cm-1": 52, "speed_km_per_s": 5.2, "lifetime_ps": 37, "percent_of_heat": 2.0}, {"branch": 1, "at": "q = (1/5, 0, −1/13)", "equivalent_wavevectors": 2, "frequency_cm-1": 17, "speed_km_per_s": 2.6, "lifetime_ps": 230, "percent_of_heat": 1.9}, {"branch": 3, "at": "q = (0, 1/11, 1/13)", "equivalent_wavevectors": 4, "frequency_cm-1": 48, "speed_km_per_s": 5.6, "lifetime_ps": 30, "percent_of_heat": 1.9}], "heat_capacity_weighted_anharmonic_linewidth_percent_of_frequency": 1.7, "cubic_forces_at_classical_thermal_displacements_percent_of_harmonic": 16, "four_phonon_percent_of_heat_carrying_phonons_scattering": 6, "tunnelling_percent_of_conductivity": 2}, "ground_state": {"method": "r²SCAN", "program": "dft", "energy_above_hull_meV_per_atom": 43, "magnetic_order": "none"}, "notes_on_the_results": {"notes": ["The conductivity would be 6% higher without four-phonon scattering, and unchanged in the relaxation-time approximation.", "Our own correction for the longest sound waves, which phono3py's mesh samples poorly, gives 17% of the conductivity.", "Tunnelling isn't calculated again for the mean values without four-phonon scattering, with one isotope of each element and in grains, but is held at 0.14 W/(m K).", "By the fitted force constants, the lowest optical mode at Γ is 78 cm⁻¹, with 64% of its kinetic energy on Cu and 32% on Se (23% on Se2); and the lowest mode of the waves that double the cell, at q = (1, 0, 1/2), is 68 cm⁻¹, with 55% of its kinetic energy on Se (33% on Se2 and 22% on Se1) and 42% on Cu.", "A separate calculation of its harmonic spectrum, by frozen waves, found no imaginary mode at its own wavevectors."]}, "run_times": {"this_property": ["Drawing of randomly displaced supercells: 1 s on 4 vCPUs (Intel Xeon).", "r²SCAN single point, 116 runs: from 11 s (24 atoms, 18 k-points) to 93 s (32 atoms, 12 k-points) on 4 vCPUs, summing to 63 min.", "r²SCAN single point, 66 runs: from 8 s to 39 s (both of those: 40 atoms, 12 k-points) on 16 vCPUs, summing to 17 min.", "r²SCAN DFPT permittivity and Born charges with their ground state (8 atoms, 135 k-points, further k-points of its own for the field's response): 26 s on 16 vCPUs (AMD EPYC).", "phono3py and FourPhonon, phonon Boltzmann transport with three-phonon scattering and randomly sampled four-phonon processes, after a fit of force constants to given forces (8 atoms, 1,430 three-phonon q-points): 4.9 min on 16 vCPUs (AMD EPYC).", "Together these used 10 vCPU-hours."]}}